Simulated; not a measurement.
{"formula": "Ra2SrSe3", "space_group": "P-3m1", "property": "point defect", "of": {"defect": "interstitial H"}, "method": {"name": "r²SCAN+rVV10 supercell at one k-point, searched from several starting structures in PBEsol, corrected for its size, and set against HSE06's band edges", "program": "VASP 6.6.1, with our DFT code for the band edges and the permittivity, and pydefect 0.10.1 for the correction", "known_error": "Hydrogen's levels were 0.07 eV from measured ones on average in eight semiconductors; formation energies were 0.5 eV off for Schottky and Frenkel pairs, nearly all in halides, and a like calculation of neutral oxygen vacancies was 0.8 eV off."}, "notes": ["Charges from +1 to −1 were calculated, in a supercell of 54 atoms whose images lie 14.0 Å apart. There, at one mean-value k-point, away from Γ, VASP relaxed twelve defect structures with PBEsol, and then, with r²SCAN+rVV10, the best at each charge that the defect held. A relaxation stops, often at its first step in the second functional, once it is predicted to gain under 4 meV more in the first or 8 meV in the second, and that gain is counted. One that runs out of steps may have up to 50 meV left. The size correction (after Kumagai and Oba) uses a static permittivity of 11.4 to 11.6 by axis.", "H₂ is taken as no richer than at 1000 K and 1 bar, and all else is at 0 K.", "Only its likeliest places were calculated, so a lower one may have been missed. Only the nearest neighbours are listed, so longer bonds may be left out. HSE06 often makes so wide a gap too narrow, by a few tenths of an eV or, in the widest, by over 2 eV, so levels may lie further from one edge or both than is given, and one just inside the true gap may be missed. The edges' error also passes into the formation energies of charged states, and of those with a shallow or localised carrier.", "The remaining notes are on the crystal's structure and ground state.", "Nearly all the compounds of Ra from which the hull is built are copies of like elements' compounds, so a missing competing phase is likelier than usual.", "The gap in r²SCAN+rVV10 is typically 20 to 30% too narrow, by our tests.", "With spin–orbit coupling a gap in r²SCAN+rVV10 is usually too narrow, so it needn't be nearer the real one than the gap without."], "structure": {"cell": {"a": 4.67, "c": 11.512}, "sites": [["Ra", "2d", "1/3", "2/3", 0.3243], ["Sr", "1a", 0, 0, 0], ["Se", "1b", 0, 0, 0.5], ["Se", "2d", "1/3", "2/3", 0.8514]], "relaxed_in": "r²SCAN+rVV10", "starting_structure": "a guess, made by putting other elements into another crystal's structure, with its cell estimated from like compounds, by learned potentials and a fit to DFT's volumes"}, "values": {"host_band_gap_eV": 2.96, "stable_charges": [1, -1], "transition_levels": [{"charges": "+1/-1", "above_valence_band_eV": 1.62, "below_conduction_band_eV": 1.34}], "formation_energy_with_fermi_level_at_valence_band_top_eV": {"+1": 0.19, "-1": 3.42}, "formation_energy_with_fermi_level_in_mid_gap_eV": 1.67, "growth_for_these_energies": {"favours_the_defect": "most", "chemical_potentials_from_elements_at_0_K_eV": {"H": -0.71}, "in_equilibrium_with": ["H₂ gas at 1000 K and 1 bar"]}}, "ground_state": {"method": "r²SCAN+rVV10", "program": "our DFT code", "energy_above_hull_meV_per_atom": 22, "magnetic_order": "none"}, "notes_on_the_results": {"notes": ["Aligned by the mean electrostatic potential, HSE06's valence-band top lies 0.33 eV below r²SCAN+rVV10's, and its conduction-band bottom 0.17 eV above r²SCAN+rVV10's, whose gap is 2.46 eV with the supercell's settings. These values leave out spin–orbit coupling, which narrows the ground state's gap by 0.14 eV. Unless it is said below, a deep level stays put while those edges move, so its depth changes by that edge's shift.", "The level (+1/−1) takes more than one electron at once (negative U), and there the charge 0 lies 0.36 eV higher with its electron self-trapped (and its self-interaction taken out).", "At a charge of +1, it has 1 Se at 1.49 Å. At a charge of −1, it has 1 Sr at 2.50 Å and 3 Ra at 2.67 Å.", "The following capture's numbers are only for information, and aren't settled, since one of its two states is never stable. At a charge of 0 the defect can capture a hole from the valence-band top, which frees 1.98 eV. The atoms then move, by 4.2 amu^½ Å in mass-weighted distance, and give 1.29 eV to phonons, so the emission peaks at 0.69 eV. Of that relaxation, 0.18 eV is the correction for the cell's size, mostly for the ions' polarisation beyond it. The motion and its forces are only those within the cell. By the forces that set off that motion, the phonons' mean energy is 87 meV, and so the Huang–Rhys factor is 15. That makes the band 0.79 eV wide at half its height in the cold, and 0.81 eV at 300 K. The two states' parabolas cross 0.09 eV up, which is the classical barrier to capture without light. Any error in HSE06's gap passes into these energies. This capture is at the level (+1/0), 1.98 eV above the valence-band top and 0.98 eV below the conduction-band bottom. That isn't among the levels above, since the state at a charge of 0 misses being stable by 0.36 eV where it comes nearest. In that state the electron traps itself. 38% of its orbital is on one Se, with 26% on one H nearby. The Se's bond to H, of 1.49 Å, lengthens by 0.42 Å, its 3 bonds to Sr, of 3.35 Å, shorten by 0.09 Å, and its 3 bonds to Ra, of 3.50 Å, shorten by 0.12 Å.", "With the Fermi level at the valence-band top, the formation energy is 2.17 eV at a charge of 0. By these runs that charge is never stable."]}, "run_times": {"this_property": ["Our DFT code, r²SCAN single point, 2 runs (6 atoms): 9 s (50 k-points) and 15 s (243 k-points) on 4 vCPUs (Intel Xeon).", "Our DFT code, r²SCAN single point with band energies, 3 runs (6 atoms): from 8 s (72 k-points, bands at 4 k-points) to 17 s (50 k-points, bands at 52 k-points) on 4 vCPUs (Intel Xeon), summing to 38 s.", "Our DFT code, HSE06 single point with band energies (6 atoms, 50 k-points, bands at 1 k-point): 1.7 min on 16 vCPUs (Intel Xeon).", "Our DFT code, r²SCAN DFPT Γ-point phonons, permittivity and Born charges with their ground state (6 atoms, 72 k-points, 72-point k-mesh for the field's response in a reduced basis, 400-point k-mesh for the sum of the electric susceptibility): 3.1 min on 16 vCPUs (Intel Xeon).", "pydefect, finite-size charge corrections, 16 runs: 2 to 3 s each on 4 vCPUs (AMD EPYC), summing to 45 s.", "Its runs, timed or not, include those on the perfect crystal, and any on an element, but not those behind its hull of competing phases."]}}